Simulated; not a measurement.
{"formula": "SrAs2O6", "space_group": "P6_3/mcm", "property": "elastic stiffness", "method": {"name": "r²SCAN, from the stresses under strains of about 1% with the atoms relaxed, at 0 K", "program": "dft", "known_error": "In our tests of r²SCAN on semiconductors and insulators without moments, the bulk modulus was typically 6% from the measured one (167 crystals), and the shear modulus 4%, mostly too high (57)."}, "notes": ["The constants are the independent ones, in Voigt's notation, with x along a and y in the plane of a and b.", "The first three moduli are a polycrystal's, as Hill's means of Reuss's and Voigt's bounds, and they give the sound speeds and the Debye temperature. The hydrostatic bulk modulus is a single crystal's, in the limit of zero pressure. The minimum conductivity is Cahill's estimate of what vibrations alone would carry in the same solid fully disordered, at high temperature, and isn't the crystal's.", "An elastically stable crystal can still have unstable vibrations.", "The remaining notes are on the crystal's structure and ground state.", "The gap in r²SCAN is typically 20 to 30% too narrow, by our tests."], "values": {"bulk_modulus_GPa": 125, "shear_modulus_GPa": 62.5, "young_modulus_GPa": 161, "poisson_ratio": 0.29, "elastically_stable": true, "elastic_constants_GPa": {"C11": 287, "C12": 124, "C13": 55.0, "C33": 160, "C44": 42.1}, "density_g_per_cm3": 4.94, "hydrostatic_bulk_modulus_GPa": 117, "bulk_modulus_bounds_GPa": [117, 134], "shear_modulus_bounds_GPa": [58.6, 66.5], "universal_anisotropy_index": 0.82, "bulk_over_shear_modulus": 2.0, "young_moduli_along_x_y_z_GPa": [227, 227, 145], "linear_compressibilities_along_x_y_z_per_TPa": [1.76, 1.76, 5.03], "longitudinal_sound_speed_km_per_s": 6.5, "transverse_sound_speed_km_per_s": 3.56, "mean_sound_speed_km_per_s": 3.97, "debye_temperature_K": 510, "minimum_lattice_thermal_conductivity_W_per_m_K": 1.4}, "structure": {"cell": {"a": 4.868, "c": 10.926}, "sites": [["Sr", "2a", 0, 0, 0.25], ["As", "4d", "1/3", "2/3", 0], ["O", "12k", 0.3826, 0, 0.0949]], "relaxed_in": "r²SCAN", "starting_structure": "a calculated one from the Materials Project"}, "ground_state": {"method": "r²SCAN", "program": "dft", "energy_above_hull_meV_per_atom": 0, "magnetic_order": "none"}, "run_times": {"this_property": ["r²SCAN relaxation in a fixed cell for the elastic constants, 5 runs (18 atoms, 108 k-points): from 6 s (1 step) to 17 s (4 steps) on 16 vCPUs (AMD EPYC), summing to 53 s."]}}